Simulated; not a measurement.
{"formula": "Ca2ZnZrS5", "space_group": "Cmc2_1", "property": "dielectric response", "method": {"name": "r²SCAN perturbation theory, at 0 K", "program": "dft"}, "notes": ["In our tests on crystals that have gaps under 1.5 eV and no Pb or Bi, the electronic permittivity was up to 40% off.", "The indices and the reflectance, at normal incidence, hold well below the gap and above the vibrations, and the polarisability is by Clausius and Mossotti's relation. A single permittivity is a mean over directions, and the single index and the reflectance follow from the mean electronic permittivity. The principal indices are listed lowest first, and the birefringence is their spread.", "Tensors have x along a and y in the plane of a and b, and a Born tensor is that of the atom at its site's listed position, with a row for each direction of the field. An element's sites are numbered in the structure's order.", "The listed frequencies are harmonic, at Γ and transverse, with each degenerate set given once. Stability away from Γ wasn't calculated.", "The static permittivity is for a cell that keeps its shape, so it leaves out any part from a piezoelectric strain.", "The remaining notes are on the crystal's structure and ground state.", "The gap in r²SCAN is typically 20 to 30% too narrow, by our tests."], "caution": "Some of these results are doubtful; see the notes after them.", "values": {"static_permittivity": 24.4, "electronic_permittivity": 6.32, "ionic_permittivity": 18.0, "refractive_index": 2.51, "principal_refractive_indices": [2.408, 2.513, 2.619], "birefringence": 0.211, "reflectance_below_the_gap": 0.186, "electronic_polarisability_Å3_per_formula_unit": 29.5, "static_permittivity_tensor": [[34.9, 0, 0], [0, 18.0, 0], [0, 0, 20.2]], "electronic_permittivity_tensor": [[6.86, 0, 0], [0, 6.32, 0], [0, 0, 5.8]], "born_charges_e": [{"site": "Ca1", "mean": 2.63, "tensor": [[2.31, 0, 0], [0, 2.95, 0.49], [0, 0.37, 2.65]]}, {"site": "Ca2", "mean": 2.65, "tensor": [[2.43, 0, 0], [0, 2.63, -0.5], [0, 0.02, 2.88]]}, {"site": "Zn", "mean": 1.85, "tensor": [[1.94, 0, 0], [0, 1.95, 0.38], [0, 0.34, 1.65]]}, {"site": "Zr", "mean": 5.22, "tensor": [[7.12, 0, 0], [0, 5.28, 0.13], [0, -0.08, 3.25]]}, {"site": "S1", "mean": -2.28, "tensor": [[-2.1, 0, 0], [0, -3.26, -0.12], [0, -0.09, -1.48]]}, {"site": "S2", "mean": -2.7, "tensor": [[-3.96, 0, 0], [0, -1.54, 0.15], [0, 0.01, -2.59]]}, {"site": "S3", "mean": -2.63, "tensor": [[-3.66, 0, 0], [0, -2.0, 0.02], [0, 0.05, -2.22]]}, {"site": "S4", "mean": -2.49, "tensor": [[-2.0, 0, 0], [0, -3.46, -0.07], [0, -0.1, -2.0]]}, {"site": "S5", "mean": -2.25, "tensor": [[-2.08, 0, 0], [0, -2.55, 0.05], [0, -0.02, -2.12]]}], "infrared_active_frequencies_cm-1": [48, 59, 67, 80, 88, 88, 90, 98, 108, 110, 127, 138, 140, 142, 150, 152, 165, 180, 190, 200, 201, 213, 217, 226, 231, 235, 241, 243, 257, 260, 263, 277, 290, 298, 301, 308, 311, 330, 335, 338, 340, 361], "permittivity_that_each_adds": [1.33, 0.47, 3.07, 0.0, 0.5, 0.01, 0.05, 0.03, 0.01, 1.2, 0.01, 0.48, 0.12, 0.53, 4.87, 0.0, 0.04, 0.23, 0.36, 0.11, 0.2, 0.53, 1.65, 0.8, 0.27, 0.02, 0.0, 0.14, 0.0, 0.17, 0.36, 0.07, 0.16, 0.07, 0.07, 0.0, 0.01, 0.01, 0.03, 0.08, 0.0, 0.0], "other_optical_frequencies_cm-1": [51, 80, 89, 118, 169, 202, 220, 232, 300], "highest_polar_longitudinal_frequency_cm-1": 366}, "structure": {"cell": {"a": 3.806, "b": 16.546, "c": 12.283}, "sites": [["Ca", "4a", 0, 0.095, 0], ["Ca", "4a", 0, 0.1248, 0.3507], ["Zn", "4a", 0, 0.4417, 0.2229], ["Zr", "4a", 0, 0.2161, 0.639], ["S", "4a", 0, 0.0597, 0.615], ["S", "4a", 0, 0.2769, 0.9939], ["S", "4a", 0, 0.2973, 0.2792], ["S", "4a", 0, 0.3661, 0.6639], ["S", "4a", 0, 0.4998, 0.3887]], "relaxed_in": "r²SCAN", "starting_structure": "a calculated one from the Alexandria database"}, "ground_state": {"method": "r²SCAN", "program": "dft", "energy_above_hull_meV_per_atom": 60, "magnetic_order": "none"}, "notes_on_the_results": {"notes": ["The k-mesh may be coarse for the vibrations. It wasn't refined further, since a small error in their forces would change the static permittivity by under 4%.", "The least direct gap is only 1.29 eV in r²SCAN, whose gaps are usually too narrow, so the electronic permittivity and the figures that grow with it may be too large. In our tests r²SCAN's ε∞ was 7% above measurement in GaAs, but 29% in Cu₂O, whose band edge has d states.", "Of the 18.0 that the ions add to the mean permittivity, 4.87 comes from the vibration at 150 cm⁻¹ (kinetic energy 81% S and 11% Zr), 3.07 from that at 67 cm⁻¹ (64% Zr, 14% S and 13% Ca) and 1.65 from that at 217 cm⁻¹ (64% S, 22% Zr and 11% Ca). The lowest vibration that adds 0.1 or more is at 48 cm⁻¹ (34% S, 31% Zr, 18% Zn and 16% Ca), and adds 1.33. The polar vibrations' mean frequency, weighted by what each adds and taken over inverse squares, is 96 cm⁻¹.", "The lowest optical vibration's kinetic energy is 34% S, 31% Zr, 18% Zn and 16% Ca, and the highest one's 71% S and 27% Zn."], "on_the_method": {"known_error": "In our tests against measurements, in r²SCAN, electronic permittivities over 5, in transition metals' compounds, were typically 16% too high (12 crystals), and static ones from 20 to 40 were 16% off (20, mostly measured at room temperature)."}}, "run_times": {"this_property": ["r²SCAN DFPT Γ-point phonons, permittivity and Born charges with their ground state (18 atoms, 81 k-points, 192-point k-mesh for the density and further k-points of its own for the field's response): 1.8 min on 16 vCPUs (AMD EPYC)."]}}